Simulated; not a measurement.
{"series": "Crystals of Ga with 2 ligands bound by 1 Cl, 1 ligand bound by 1 H, 1 ligand bound by 1 N", "what_changes": "the ligands, or the crystal's form", "about": "These values are gathered from the members' own records, and the series may have further members that aren't given here. A pair of members is compared in the methods that have both. The methods disagree on it if two put it in opposite orders, each by more than any stated margin, and it's otherwise too close to tell if one is within that margin. Signs are counted likewise. A percentage is null where the mean size is within the margin. Agreement between methods doesn't show that they're right.", "quantities": [{"quantity": "the static energy of sublimation, in kJ/mol", "methods_and_checks": ["Plane-wave PAW DFT in VASP 6.6.1, at 520 eV, without spin–orbit coupling. rev-vdW-DF2 relaxed the crystal, with its cell and in its starting symmetry unless a mode at Γ proved clearly unstable, and the free molecule. r²SCAN-D4, r²SCAN+rVV10 and, in all but the dearest crystals, PBE0-D4 are single points on those structures. The compound is taken to stay this crystal and to evaporate whole: melting, other crystal forms, the loss of a ligand and decomposition weren't calculated, so a value doesn't show that it can be sublimed. In a check against measurements, rev-vdW-DF2 met our marks for enthalpies and temperatures, but missed our mark for changes between like compounds. They're mostly halides, carbonyls, cyclopentadienyls and β-diketonates, with no amide or alkoxide. Some vibrations, single points and gases' shapes were redone after its first scores. On 69 measured crystals the enthalpy's mean error was 13% in rev-vdW-DF2, 13% in r²SCAN-D4, 19% in r²SCAN+rVV10 and 11% in PBE0-D4, with biases of +8%, +3%, +17% and +3%. Part of that is the measurements', as two of one compound differ by 13% on average, in the 39 that have several. In rev-vdW-DF2 the change between 92 like pairs was off by 14 kJ/mol (81% of its mean size), with the right sign in 40 of the 53 changes of 10 kJ/mol or more. On 29, the kelvins at which a measured pressure is reached were off by 8%, 12%, 8% and 12%, in that order of methods, and the pressures by a mean 1.0, 1.6, 1.0 and 1.7 powers of ten. For the 16 metal-organics, hypothetical packings included, log10 of the calculated pressure over the measured one averaged +1.2, +1.9, +0.1 and +2.4, and 9 M(acac)3's entropies of sublimation were 12 to 20% too high, which r²SCAN+rVV10's high enthalpies offset. Hypothetical packings were off by 24% in 25 enthalpies and 15% in 6 temperatures, in rev-vdW-DF2. The worst temperature, ZrBr4's, was off by -44%."], "members": [{"member": "Ga(py)Cl2H (py is c1ccncc1) in P-1, COD 7013233", "rev-vdW-DF2": 107.9, "r²SCAN-D4": 108.0, "r²SCAN+rVV10": 113.6, "PBE0-D4": 115.5}, {"member": "Ga(C7H9N)Cl2H (C7H9N is Cc1cncc(C)c1) in P2_1/c, COD 7013236", "note": "Free Ga(C7H9N)Cl2H has 1 mode under 15 cm⁻¹ in size. Unless it's only a group's turning, such a mode swings too far in the harmonic model, and each may overstate the pressure two to four times.", "rev-vdW-DF2": 121.3, "r²SCAN-D4": 116.7, "r²SCAN+rVV10": 124.5, "PBE0-D4": 122.4}, {"member": "Ga(C7H13N)Cl2H (C7H13N is C1CN2CCC1CC2) in Pbcm, COD 7110361", "rev-vdW-DF2": 111.7, "r²SCAN-D4": 103.9, "r²SCAN+rVV10": 113.9, "PBE0-D4": 106.6}], "agreement": {"margin": 2.0, "all methods": {"on_each_member's_sign": {"agree": 3, "disagree": 0}, "on_each_pair's_order": {"agree": 2, "disagree": 1}}, "r²SCAN-D4 against rev-vdW-DF2": {"on_each_member's_sign": {"agree": 3, "disagree": 0}, "on_each_pair's_order": {"agree": 2, "disagree": 1}, "mean_difference": -4.1, "mean_absolute_difference_as_percent_of_the_mean_size": 3.7, "mean_absolute_difference_in_changes_between_members_as_percent_of_their_mean_size": 59.0}, "r²SCAN+rVV10 against rev-vdW-DF2": {"on_each_member's_sign": {"agree": 3, "disagree": 0}, "on_each_pair's_order": {"agree": 2, "disagree": 0, "too_close_to_tell": 1}, "mean_difference": 3.7, "mean_absolute_difference_as_percent_of_the_mean_size": 3.3, "mean_absolute_difference_in_changes_between_members_as_percent_of_their_mean_size": 26.1}, "PBE0-D4 against rev-vdW-DF2": {"on_each_member's_sign": {"agree": 3, "disagree": 0}, "on_each_pair's_order": {"agree": 2, "disagree": 1}, "mean_difference": 1.2, "mean_absolute_difference_as_percent_of_the_mean_size": 4.0, "mean_absolute_difference_in_changes_between_members_as_percent_of_their_mean_size": 94.8}}}, {"quantity": "the temperature at which the crystal's vapour pressure is 133 Pa, in K", "methods_and_checks": ["Plane-wave PAW DFT in VASP 6.6.1, at 520 eV, without spin–orbit coupling. rev-vdW-DF2 relaxed the crystal, with its cell and in its starting symmetry unless a mode at Γ proved clearly unstable, and the free molecule. r²SCAN-D4, r²SCAN+rVV10 and, in all but the dearest crystals, PBE0-D4 are single points on those structures. The compound is taken to stay this crystal and to evaporate whole: melting, other crystal forms, the loss of a ligand and decomposition weren't calculated, so a value doesn't show that it can be sublimed. Every method shares rev-vdW-DF2's harmonic vibrations. The crystal has no thermal expansion or disorder, which overstates the entropy of sublimation and the pressure. The gas is ideal, with one conformer and any mirror image. Above its melting point the real pressure is the liquid's, which is lower. In a check against measurements, rev-vdW-DF2 met our marks for enthalpies and temperatures, but missed our mark for changes between like compounds. They're mostly halides, carbonyls, cyclopentadienyls and β-diketonates, with no amide or alkoxide. Some vibrations, single points and gases' shapes were redone after its first scores. On 69 measured crystals the enthalpy's mean error was 13% in rev-vdW-DF2, 13% in r²SCAN-D4, 19% in r²SCAN+rVV10 and 11% in PBE0-D4, with biases of +8%, +3%, +17% and +3%. Part of that is the measurements', as two of one compound differ by 13% on average, in the 39 that have several. In rev-vdW-DF2 the change between 92 like pairs was off by 14 kJ/mol (81% of its mean size), with the right sign in 40 of the 53 changes of 10 kJ/mol or more. On 29, the kelvins at which a measured pressure is reached were off by 8%, 12%, 8% and 12%, in that order of methods, and the pressures by a mean 1.0, 1.6, 1.0 and 1.7 powers of ten. For the 16 metal-organics, hypothetical packings included, log10 of the calculated pressure over the measured one averaged +1.2, +1.9, +0.1 and +2.4, and 9 M(acac)3's entropies of sublimation were 12 to 20% too high, which r²SCAN+rVV10's high enthalpies offset. Hypothetical packings were off by 24% in 25 enthalpies and 15% in 6 temperatures, in rev-vdW-DF2. The worst temperature, ZrBr4's, was off by -44%."], "members": [{"member": "Ga(C7H9N)Cl2H (C7H9N is Cc1cncc(C)c1) in P2_1/c, COD 7013236", "note": "Free Ga(C7H9N)Cl2H has 1 mode under 15 cm⁻¹ in size. Unless it's only a group's turning, such a mode swings too far in the harmonic model, and each may overstate the pressure two to four times.", "rev-vdW-DF2": 416.0, "r²SCAN-D4": 399.0, "r²SCAN+rVV10": 428.0, "PBE0-D4": 420.0}, {"member": "Ga(C7H13N)Cl2H (C7H13N is C1CN2CCC1CC2) in Pbcm, COD 7110361", "rev-vdW-DF2": 435.0, "r²SCAN-D4": 403.0, "r²SCAN+rVV10": 444.0, "PBE0-D4": 414.0}], "agreement": {"margin": 5.0, "all methods": {"on_each_member's_sign": {"agree": 2, "disagree": 0}, "on_each_pair's_order": {"agree": 0, "disagree": 1}}, "r²SCAN-D4 against rev-vdW-DF2": {"on_each_member's_sign": {"agree": 2, "disagree": 0}, "on_each_pair's_order": {"agree": 0, "disagree": 0, "too_close_to_tell": 1}, "mean_difference": -24.5, "mean_absolute_difference_as_percent_of_the_mean_size": 5.8, "mean_absolute_difference_in_changes_between_members_as_percent_of_their_mean_size": 78.9}, "r²SCAN+rVV10 against rev-vdW-DF2": {"on_each_member's_sign": {"agree": 2, "disagree": 0}, "on_each_pair's_order": {"agree": 1, "disagree": 0}, "mean_difference": 10.5, "mean_absolute_difference_as_percent_of_the_mean_size": 2.5, "mean_absolute_difference_in_changes_between_members_as_percent_of_their_mean_size": 15.8}, "PBE0-D4 against rev-vdW-DF2": {"on_each_member's_sign": {"agree": 2, "disagree": 0}, "on_each_pair's_order": {"agree": 0, "disagree": 1}, "mean_difference": -8.5, "mean_absolute_difference_as_percent_of_the_mean_size": 2.9, "mean_absolute_difference_in_changes_between_members_as_percent_of_their_mean_size": 131.6}}}]}